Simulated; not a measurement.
{"film": "amorphous Ga–Zn oxide (Ga:Zn = 1:5)", "defect": "one N in place of an O", "series": "N atoms in place of O in amorphous Ga–Zn oxide (Ga:Zn = 1:5), from site to site", "method": "Plane-wave PAW DFT in our DFT code, at the one k-point (¼, ¼, ¼) and at the film's own fixed lattice. r²SCAN found the structures, with the middle of a smooth cutoff at 330 eV in the searches and then at 540 eV. HSE06, DD-PBE0 and HISS are single points at those structures, at 510 eV. DD-PBE0 has 1/ε∞ = 0.288 of exact exchange, by the film's calculated ε∞, and HISS is a double range-separated hybrid. An even number of electrons was relaxed without spin, and then tested for a lower magnetic state in r²SCAN, but not in the hybrids. \"HSE06, relaxed\" is no single point, but has each structure converged again in HSE06. At each charge DFT relaxed starting structures about the site. Where a first round of those gave a form of the wanted sort, with an even number of electrons, a learned potential proposed more. The lowest form of that sort was taken, which needn't be the lowest in the cell. Where hops were searched, it then settled, step by step, into any lower minimum that it reaches with its charge kept, either over less than 0.2 eV or, if that minimum is no hop away, by a way no higher than its lowest hop. The film wasn't annealed about it. At −1 it's the ion N³⁻ at the chosen O's site, or within 2.5 Å of it. At 0 that N has one hole, and at +1 it's bonded to a neighbouring O, wherever the two then lie. A lone N with two holes, or one that is bonded to several O, wasn't searched. A single hole counts as trapped if two atoms have at least 0.45 of its spin in r²SCAN, by Hirshfeld's moments. r²SCAN tends to spread a hole, and to distort the film too little about it. It may find none where a hybrid would, and the hybrids' single points may bind one too weakly. That, or a missed form, would make the correlation energy U too low. A formation energy has the Fermi level at the same method's conduction edge, counts N from ½N₂ and O from ½O₂ at rest, and has Kumagai and Oba's correction for a charge's images. A level (q/q′) is the Fermi level at which those charges' lowest forms tie. Unless they say otherwise, levels are counted from the same method's conduction edge in the perfect cell, with its atoms at rest, so a positive one is in the band. The valence edge is that cell's highest filled level, and a level under it means that the holes would rather be in the band. Two charges' forms may lie at different places, and what is calculated from both then includes the energy of that move. The edges are from a 2×2×2 mesh through Γ. Electrons that spread over more than a quarter of the atoms are the band's, and give no value. Atoms' charges and spins, lengths and harmonic wavenumbers are r²SCAN's, the last with all but the defect's own atoms held. A free energy adds the ideal gases, those atoms' modes and an O₂'s spin states, less the chosen O's three modes for each O of the film that those atoms include or replace, and no other change in the film's vibrations or edges. To see whether the glass itself had relaxed, each of r²SCAN's forms was undone and relaxed, which can miss a gain. A form one hop away wasn't, and may include one. It's the end of a hop that was recorded, and others may end lower. In, Ga and Zn count as bonded to O, F or N within 2.65, 2.35 and 2.5 Å, and to Cl within 0.35 more. Two anions are bonded within 2.1 Å, or 2.3 with Cl. A metal's count of O leaves out an added O₂. Its bond to O is broken or made if it passes that length by 0.15 Å on both sides. Coordinates are in Å from the middle of the defect's anions, or from the O that has most of a lone hole, as are a form's distances to the chosen site and to other forms. The film's change leaves out any atom that is added or taken out, with its bonds.", "film's_making": "The film is modelled by 7 cubic, periodic and stoichiometric cells of 150 atoms, with no surface and no hydrogen of their own. A learned potential cooled each from a melt, at 30 K/ps from 1,900 to 700 K, at no pressure. Most compositions were cooled more slowly, but those like this one then tend to crystallise. 1 more of this film's cells was dropped for beginning to crystallise. r²SCAN relaxed the cells to zero pressure, though a cube keeps a shear stress of about 1 GPa, and aged them: it put a vacancy (neutral, and +2) or a proton at each O, or a hydride beside each metal atom, relaxed, undid that and relaxed again, and kept any form that was over 0.04 eV lower with no O–O or metal–metal bond. A wider search can still find lower ones. A sputtered or ALD film isn't made so, and its structure may differ.", "known_errors": "At 30 sites of ten such defects in three compositions, r²SCAN's search was repeated with up to twice the starts and other random shakes. Of their 55 forms, 51 kept their energy within 0.05 eV. The other four differed by 0.3 to 0.5 eV (20 to 35% of r²SCAN's mean gap), two each way, so a search can miss a lower form. In cells four times as large, relaxed again in r²SCAN at the lower cutoff and with no new search, 55 formation energies moved by 0.13 eV, and 39 levels by 0.12 (root mean squares; both about 9% of that gap). Those of charged added O, of two holes and of two trapped electrons moved by up to 0.5. At the same structures, 16 r²SCAN levels differed in VASP by 0.04 eV, and 47 formation energies by 0.08 (root mean squares; 3 and 6% of that gap). From each method's conduction edge, 27 two-electron levels of added O, and of N, F or Cl in an O's place, lay on average 0.60 eV higher in r²SCAN than in the RPA with G₀W₀'s edge, and 0.42 higher in HSE06 (20 and 14% of G₀W₀'s gap). DD-PBE0's and HISS's differed from the RPA's by 2 and 4% of it (root mean squares).", "lab_check": "No energy or level of this defect in an amorphous film was compared with a measurement, so those and their trends with composition are unchecked. In crystals, the enthalpies of making Zn₃N₂, GaN and InN from their metals' oxides and N₂, with O₂ given off, were compared with measured ones, at 298 K and with r²SCAN's harmonic modes. HSE06's were 8% too low (0.39 eV for each N; a root mean square), which misses our bar of 0.2 eV, DD-PBE0's 8%, r²SCAN's 6% and HISS's 3%. HSE06's changes between metals were off by 22% of the measured changes, within our bar of 50%. In crystalline ZnO, the (0/−1) level's depth under the conduction edge was compared with a measured optical threshold. HSE06's was 45% too shallow (0.95 eV), which misses our bar of 0.3 eV, r²SCAN's 72%, DD-PBE0's 30% and HISS's 27%, though a threshold can overstate a level's depth. There HSE06 puts most of the neutral form's hole on N, as is observed. The level's change between oxides is unchecked. HSE06's gap of amorphous InGaZnO₄ is 21% under measured ones, and DD-PBE0's and HISS's are 8 to 9% over.", "cell": {"atoms": "Ga12 Zn60 O78", "side_Å": 12.43, "film's_density_g/cm³": 5.27}, "site": "cell 1, site 76 (Zn4), an O that was chosen at random, apart from its cell's others", "that_O_in_the_perfect_film": {"its_metals_(and_how_many_O_each_has)": "Zn at 1.89 Å (3 O), Zn at 1.94 Å (4 O), Zn at 1.96 Å (4 O), Zn at 2.19 Å (5 O)", "Bader_charge_e": -1.26, "electron's_potential_energy_over_the_mean_at_O_eV": -0.08}, "cell's_gap_eV": {"r²SCAN": 1.38, "HSE06": 2.58, "DD-PBE0": 3.65, "HISS": 3.5, "HSE06, relaxed": 2.58}, "calculated_static_permittivity_in_the_correction": 11.1, "charges": [{"charge": "+1", "starting_structures": "33", "it_is": "N bonded to an O", "bonds": ["O–N at 1.550 Å"], "its_anions": [{"atom": "O", "its_metals_(and_how_many_O_each_has)": "Zn at 1.99 Å (4 O), Zn at 2.07 Å (4 O), Zn at 2.11 Å (4 O)", "Bader_charge_e": -0.9}, {"atom": "N", "its_metals_(and_how_many_O_each_has)": "Zn at 1.92 Å (2 O), Zn at 1.93 Å (2 O), Zn at 2.04 Å (3 O)", "Bader_charge_e": -0.85}], "from_the_chosen_site_Å": 1.21, "film's_change": {"furthest_move": "O by 0.77 Å", "move_over_0.5_Å": "3 O and 5 Zn", "bonds_broken": "2 Zn–O", "bonds_made": "7 Zn–O"}, "atoms_within_3.5_Å_xyz": "O 0.20 -0.61 -0.43; N -0.20 0.61 0.43; Zn -1.99 0.95 -0.19; Zn 2.07 -0.93 0.18; Zn 0.57 2.35 0.08; Zn -0.89 0.18 2.30; Zn -1.09 -2.23 -0.36; Zn 0.78 -0.29 -2.43; O -2.59 -0.92 -0.12; O 2.64 -0.18 1.90; O 2.88 -0.47 -1.54; O 1.13 1.50 -2.88", "its_own_atoms'_wavenumbers_cm⁻¹": [717, 609, 507, 459, 366, 304], "formation_energy_eV": {"r²SCAN": 5.07, "HSE06": 5.32, "DD-PBE0": 5.81, "HISS": 5.91, "HSE06, relaxed": 5.31}, "to_add_for_a_free_energy_eV": {"against": "1 bar of N₂ and 0.2 bar of O₂"}}, {"charge": "0", "starting_structures": "8, of which 1 shared their charge with a band, or had no bond to hold it", "its_anions": [{"atom": "N", "its_metals_(and_how_many_O_each_has)": "Zn at 1.89 Å (2 O), Zn at 1.95 Å (3 O), Zn at 1.96 Å (3 O), Zn at 2.14 Å (4 O)", "Bader_charge_e": -1.2, "spin": 0.56}], "atoms_with_at_least_0.1_of_the_hole's_spin": [{"atom": "N", "its_metals_(and_how_many_O_each_has)": "Zn at 1.89 Å (2 O), Zn at 1.95 Å (3 O), Zn at 1.96 Å (3 O), Zn at 2.14 Å (4 O)", "Bader_charge_e": -1.2, "spin": 0.56, "is_the_defect's_own_atom": true}, {"atom": "O", "its_metals_(and_how_many_O_each_has)": "Zn at 1.89 Å (3 O), Zn at 1.92 Å (4 O), Zn at 1.94 Å (4 O), Zn at 2.33 Å (3 O)", "Bader_charge_e": -1.2, "spin": 0.16, "from_the_first_Å": 2.53, "is_the_defect's_own_atom": false}], "from_the_chosen_site_Å": 0.12, "film's_change": {"furthest_move": "O by 0.70 Å", "move_over_0.5_Å": "1 O", "bonds_made": "2 Zn–O"}, "atoms_within_3.5_Å_xyz": "N 0.00 0.00 0.00; Zn 0.57 1.71 -0.57; Zn -1.58 -0.11 -1.13; Zn -0.97 -0.57 1.60; Zn 1.42 -1.47 -0.62; O -0.04 -1.69 -1.88; O -0.28 2.75 0.80; O 2.61 -1.03 1.03; O -2.57 -1.81 -0.91; O 0.19 -1.84 2.72; O -1.24 0.89 2.93; Ga -0.03 2.21 2.49; O -2.61 1.55 -1.42", "formation_energy_eV": {"r²SCAN": 4.24, "HSE06": 4.45, "DD-PBE0": 4.48, "HISS": 4.62, "HSE06, relaxed": 4.43}}, {"charge": "−1", "starting_structures": "25", "it_is": "a nitride ion", "its_anions": [{"atom": "N", "its_metals_(and_how_many_O_each_has)": "Zn at 1.88 Å (2 O), Zn at 1.89 Å (2 O), Zn at 1.94 Å (3 O), Zn at 1.96 Å (3 O)", "Bader_charge_e": -1.46}], "from_the_chosen_site_Å": 0.2, "film's_change": {"furthest_move": "O by 0.81 Å", "move_over_0.5_Å": "2 O", "bonds_broken": "2 Zn–O", "bonds_made": "1 Zn–O"}, "atoms_within_3.5_Å_xyz": "N 0.00 0.00 0.00; Zn 0.61 1.74 -0.39; Zn -1.64 0.12 -0.93; Zn -0.92 -0.43 1.66; Zn 1.23 -1.47 -0.41; O 0.42 -2.23 -1.96; O -0.31 2.86 0.91; O 2.65 -0.98 1.13; O -2.48 -1.71 -0.89; O 0.21 -1.75 2.80; O -2.67 1.69 -1.31; O -1.19 0.99 3.08; Ga 0.00 2.30 2.58", "its_own_atoms'_wavenumbers_cm⁻¹": [632, 603, 489], "highest_filled_Kohn–Sham_level,_where_it's_over_the_valence_edge_and_lies_at_the_defect,_from_the_conduction_edge_eV": {"r²SCAN": -0.51, "HSE06": -1.56, "DD-PBE0": -2.6, "HISS": -2.33, "HSE06, relaxed": -1.56}, "formation_energy_eV": {"r²SCAN": 3.79, "HSE06": 3.56, "DD-PBE0": 3.13, "HISS": 3.31, "HSE06, relaxed": 3.55}, "to_add_for_a_free_energy_eV": {"against": "1 bar of N₂ and 0.2 bar of O₂", "100 °C": -0.05}}], "between_the_charges'_forms_in_r²SCAN_Å": {"+1 and 0": 1.2, "+1 and −1": 1.0, "0 and −1": 0.1}, "levels_from_the_conduction_edge_eV": {"(+1/−1)": {"r²SCAN": -0.64, "HSE06": -0.88, "DD-PBE0": -1.34, "HISS": -1.3, "HSE06, relaxed": -0.88}, "(+1/0)": {"r²SCAN": -0.82, "HSE06": -0.87, "DD-PBE0": -1.32, "HISS": -1.3, "HSE06, relaxed": -0.88}, "(0/−1)": {"r²SCAN": -0.45, "HSE06": -0.88, "DD-PBE0": -1.35, "HISS": -1.31, "HSE06, relaxed": -0.88}}, "those_levels_over_the_valence_edge_eV": {"(+1/−1)": {"r²SCAN": 0.75, "HSE06": 1.7, "DD-PBE0": 2.32, "HISS": 2.19, "HSE06, relaxed": 1.7}, "(+1/0)": {"r²SCAN": 0.56, "HSE06": 1.71, "DD-PBE0": 2.33, "HISS": 2.2, "HSE06, relaxed": 1.71}, "(0/−1)": {"r²SCAN": 0.93, "HSE06": 1.7, "DD-PBE0": 2.3, "HISS": 2.19, "HSE06, relaxed": 1.7}}, "correlation_energy_U,_the_second_electron's_level_less_the_first's_eV": {"r²SCAN": 0.37, "HSE06": -0.01, "DD-PBE0": -0.03, "HISS": -0.01, "HSE06, relaxed": 0.0}, "stablest_of_these_charges_at_the_conduction_edge,_before_any_hop": {"r²SCAN": "−1", "HSE06": "−1", "DD-PBE0": "−1", "HISS": "−1", "HSE06, relaxed": "−1"}, "those_methods_agree_on_it": true, "formation_energy_of_this_site's_bare_vacancy,_before_any_settling_elsewhere,_by_charge_eV": {"+2": {"HSE06": 3.68, "DD-PBE0": 4.58, "HISS": 4.42, "HSE06, relaxed": 3.69}, "0": {"r²SCAN": 3.02, "HSE06": 2.89, "DD-PBE0": 2.95, "HISS": 3.24, "HSE06, relaxed": 2.88}}, "energy_of_filling_it_from_½N₂,_with_electrons_at_the_conduction_edge_eV": {"from charge 0 to −1": {"HISS": 0.07}}, "note_on_the_runs": "A run of rough relaxations has up to four, with the time of all and the steps of the longest.", "run_times": ["rough r²SCAN relaxations of a search, in our DFT code, 33 runs (150 atoms): 80 to 1,710 s each on 4 vCPUs (AMD EPYC, Intel Xeon).", "relaxations with a learned potential, and not DFT, 2 runs (150 atoms): 4 to 5 s each on one shared H100.", "r²SCAN relaxation and single point, in our DFT code, 4 runs (150 atoms): 190 to 643 s each on 8 vCPUs (AMD EPYC, Intel Xeon).", "single points in HSE06, DD-PBE0, HISS, with the search for lower states, in our DFT code, 3 runs (150 atoms): 38 to 80 s each on one H100.", "HSE06 relaxation and single point, in our DFT code, 3 runs (150 atoms): 20 to 41 s each on one H100.", "r²SCAN force constants by finite differences, in our DFT code, 3 runs (150 atoms): 144 to 320 s each on 8 vCPUs (AMD EPYC).", "the molecule N₂ in each method, with its modes, in our DFT code (2 atoms): 271 s on 8 vCPUs (AMD EPYC 9755).", "the molecule O₂ in each method, in our DFT code (2 atoms): 270 s on 8 vCPUs (AMD EPYC).", "rough r²SCAN relaxations of a search, in our DFT code (150 atoms): 29 s on 8 vCPUs (AMD EPYC).", "single points in HSE06, DD-PBE0, HISS, with the search for lower states, in our DFT code (150 atoms): 35 s on one H200.", "HSE06 relaxation and single point, in our DFT code (150 atoms): 19 s on one H200.", "single points in r²SCAN, HSE06, DD-PBE0, HISS, with the search for lower states, in our DFT code (150 atoms): 97 s on one H200.", "single points in HSE06, with the search for lower states, in our DFT code (150 atoms): 37 s on one H200."]}